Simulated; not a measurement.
{"formula": "CsPbI3", "space_group": "Pnma", "property": "Bader charges", "method": {"name": "r²SCAN+rVV10, with Bader's analysis of the density", "program": "our DFT code", "known_error": "In our tests on over 100 crystals, our DFT code's and VASP's mean charges of an element differed by 0.01 e in the median, and by about 0.3 e at most, in perchlorates, where our DFT code's match a calculation with all the electrons."}, "notes": ["A Bader charge is not an oxidation state: in a salt it's usually smaller, and in an alloy it also counts how the atoms share the space.", "Our own script averages the atoms' charges, and gives any maximum of the density on a bond between two like atoms of a non-metal or metalloid to those atoms.", "The values leave out spin–orbit coupling.", "The remaining notes are on the crystal's structure and ground state.", "A real form can lie above another if it is made at high pressure or temperature. DFT can also misrank two forms, as r²SCAN puts rutile above anatase, and hcp Co above bcc.", "Without spin–orbit coupling, the gap in r²SCAN+rVV10 of a halide of Tl or Pb is typically about 10% too narrow.", "With spin–orbit coupling a gap in r²SCAN+rVV10 is usually too narrow, so it needn't be nearer the real one than the gap without."], "caution": "The crystal's structure or ground state is in some doubt; see the notes after the results.", "values": {"mean_charges_e": {"Cs": 0.83, "Pb": 1.01, "I": -0.62}, "mean_basin_volumes_Å3": {"Cs": 40.8, "Pb": 26.5, "I": 54.0}}, "structure": {"cell": {"a": 9.057, "b": 12.462, "c": 8.275}, "sites": [["Cs", "4c", 0.09, 0.25, 0.4608], ["Pb", "4a", 0, 0, 0], ["I", "4c", 0.4975, 0.25, 0.5826], ["I", "8d", 0.1898, 0.5392, 0.6788]], "relaxed_in": "r²SCAN+rVV10", "starting_structure": "a measured one from the Crystallography Open Database"}, "ground_state": {"method": "r²SCAN+rVV10", "program": "our DFT code", "energy_above_hull_meV_per_atom": 26, "magnetic_order": "none"}, "notes_on_the_results": {"notes": ["The remaining notes are on the crystal's structure and ground state.", "The crystal lies 26 meV per atom above another structure of this formula, a measured one (COD 4127358) in space group Pnma too but with its atoms arranged differently.", "The ground state's band edges weren't searched for again with spin–orbit coupling, so its gap with that may be too wide."]}, "run_times": {"this_property": ["Our DFT code, r²SCAN+rVV10 single point with Bader charges (20 atoms, 54 k-points): 31 s on 16 vCPUs (AMD EPYC)."]}}